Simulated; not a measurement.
{"material": "amorphous SiO₂/largely crystalline HfO₂ with an oxide layer of In, at 10.9×10¹⁴ cations/cm²", "family": "thinner and thicker dipole layers between amorphous silica and largely crystalline hafnia", "design": {"dopant": "In", "codopant": null, "share": 50, "cations": 12}, "added_cations_1e14_per_cm2": {"In": 10.88}, "method": "Learned potentials made this structure. NEP89 quenched the two films, and PET-MAD relaxed them, and then, with every mass set to 25 u, melted the middle of the stack at 5000 K, held it at 3200 K for 4.5 ps, cooled it to 1400 K in 9 ps and then to 100 K, and relaxed it. r²SCAN at 500 eV (PAW, Γ point, dipole correction) then relaxed it for up to 12 steps, towards 0.12 eV/Å. Atoms tagged 0 stayed where the potentials put them, and those tagged 2 moved as one body. The undoped stacks' and crystalline oxides' values were calculated beforehand in the DFT code, with the same PAW files. A threshold shift is the vacuum step of a blank, which is the same stack with a layer of HfO₂, less this stack's. The blank's layer has as many cations as this one. What HSE06 adds to the blank is taken from a blank with eight. No cell was tested for whether bonds still join the silica to the hafnia.", "check_against_measurements": "At this dose the method failed its check. With La, Al and Y, mean shifts from the blank were 0.37 V off, where predicting no shift gives 0.29, though the three came out in the measured order. From the stack with no layer, which wasn't the check's zero, they were 0.20 V off. The measured values were interpolated or scaled from other doses, and the other elements and quantities are unchecked at this one. No measured shift was compared for In.", "limits": "There is no silicon channel, gate metal or fixed charge, and the layer was put at the interface by hand. The potentials have no explicit long-range electrostatics. PET-MAD's energies favour large dipoles more than r²SCAN's do, so it probably exaggerates differences between layers. The slab's free faces can set its gap. The melt's height is fixed by an assumed volume for each oxide, which the added thickness mostly repeats.", "note": "This is one small glass. Its step scatters from glass to glass by 0.6 to 1.2 V, depending on the layer, so only the mean of many is a prediction. A state's shares are as the DFT code divides it among the atoms, and another division would give other shares.", "zero_of_the_shifts": "The blank only adds HfO₂ to HfO₂, which should shift nothing, yet its vacuum step lies 0.41 ± 0.05 V from that of the stack with no layer, for an unknown cause. So the zero of these shifts is unsure by about that much, and those from the blank were mostly more negative than the measured ones. This layer's mean shift is negative from the blank and positive from the stack with no layer, so the calculation doesn't show which way it moves a threshold.", "threshold_shift_of_all_cells_V": {"mean": -0.212, "standard_error": 0.07, "cells": 126, "mean_from_the_stack_with_no_layer": 0.197}, "r2SCAN": {"vacuum_step_hafnia_less_silica_eV": -1.171, "slab_gap_eV": 2.347, "highest_filled_state_shares": {"Si": 0.0, "O": 0.95, "Hf": 0.05, "In": 0.0}, "lowest_empty_state_shares": {"Si": 0.03, "O": 0.54, "Hf": 0.03, "In": 0.41}, "threshold_shift_V": -0.975, "largest_force_left_eV_per_angstrom": 0.564, "dopants": {"In": {"effective_coordination_number": 4.75, "oxygen_bond_angstrom": 2.132, "share_of_its_oxygens_on_Si": 0.43, "share_of_its_oxygens_on_Hf": 0.54}}, "Si_O_Si_bridges": 40, "oxygens_on_one_Si": 16, "O_O_bonds": 0}, "structure_from_the_learned_potentials": {"cell_angstrom": [10.5, 10.5, 30.0], "elements": "Si O O Si O O Si O O O O O O O O O O O Si Si O Si O O O O Si Si O O Si O O Si Si O Si O Si Si O O O O Si Si O O O O O O O Si Si O O O Si Si Si O O Si O O O Si O O O Si O Hf Hf O Hf O O O Hf O O Hf O O O O O O Hf Hf Hf O O O O Hf O Hf Hf O O Hf Hf O O Hf O Hf Hf O Hf O Hf O Hf O O O O O Hf O O Hf O O O Hf O O O O O O O O O O O Hf O Hf In O O In In O O O O O O O O In O O O O In In In In In O O In O O In In", "tags": "110110010111001001101111011001000100010100000111100100100011011010001010111222122112212221121211222211121221122221121111221122121121211221221112111111111111111111111111111111", "positions_angstrom": [[0.714, 5.679, 14.583], [3.576, 6.778, 9.794], [6.627, 9.704, 5.454], [9.923, 0.83, 11.377], [0.608, 9.7, 15.791], [6.718, 4.893, 7.648], [4.509, 2.993, 8.361], [5.904, 2.874, 9.147], [7.6, 8.615, 7.746], [10.493, 0.715, 12.954], [6.322, 6.234, 12.286], [7.282, 9.421, 10.324], [5.556, 5.339, 5.311], [1.045, 4.351, 5.972], [3.92, 9.524, 9.832], [8.348, 3.036, 8.311], [1.243, 9.675, 5.585], [7.402, 4.549, 10.329], [9.956, 5.066, 11.915], [0.204, 8.68, 6.362], [3.478, 8.291, 12.063], [7.424, 9.971, 11.843], [2.774, 0.984, 11.745], [1.534, 8.213, 10.195], [4.457, 6.346, 7.431], [8.332, 0.796, 11.68], [3.132, 8.186, 10.461], [7.862, 9.688, 6.531], [9.864, 2.401, 6.274], [0.109, 4.704, 10.456], [4.021, 10.445, 8.471], [7.293, 3.114, 5.863], [2.915, 6.08, 5.338], [0.738, 3.296, 9.923], [3.371, 5.82, 8.493], [4.822, 3.277, 6.782], [7.117, 3.914, 8.892], [10.387, 10.112, 10.444], [1.555, 5.878, 6.227], [7.343, 5.995, 11.066], [3.652, 4.265, 8.911], [3.831, 10.454, 5.35], [1.917, 5.953, 7.809], [3.85, 1.557, 8.56], [6.113, 4.17, 6.309], [2.721, 2.577, 11.966], [6.975, 6.952, 9.794], [3.503, 2.104, 15.066], [8.216, 8.907, 12.92], [1.891, 1.73, 6.203], [5.171, 9.845, 7.489], [2.186, 3.158, 10.565], [8.015, 0.734, 7.02], [0.844, 2.901, 6.708], [7.692, 1.342, 15.929], [9.223, 9.119, 5.853], [2.683, 10.059, 7.635], [0.941, 3.118, 8.321], [0.175, 8.79, 9.563], [7.791, 8.249, 9.322], [2.395, 0.167, 6.148], [8.837, 6.218, 11.693], [1.052, 7.245, 14.977], [8.362, 2.306, 6.841], [0.579, 5.712, 12.963], [4.749, 7.971, 5.432], [0.517, 7.113, 5.97], [4.431, 6.442, 5.816], [9.34, 7.9, 9.671], [0.293, 8.938, 7.969], [10.303, 2.143, 10.571], [5.069, 9.499, 5.89], [4.843, 7.183, 20.946], [3.556, 3.649, 19.524], [0.904, 8.075, 17.008], [3.599, 9.042, 22.87], [4.716, 7.293, 23.158], [6.081, 0.29, 24.631], [7.817, 8.99, 17.776], [3.597, 5.547, 22.87], [4.714, 0.292, 23.156], [5.478, 4.084, 15.874], [5.291, 8.622, 14.817], [7.38, 9.036, 24.259], [3.599, 2.044, 22.868], [0.648, 2.091, 15.797], [8.849, 5.539, 22.87], [6.125, 2.036, 22.672], [8.524, 0.286, 24.681], [1.972, 4.862, 15.274], [7.884, 6.865, 17.679], [2.131, 9.04, 24.263], [0.567, 5.505, 20.414], [3.275, 3.794, 24.682], [10.327, 1.908, 18.819], [3.156, 0.602, 17.309], [8.524, 3.785, 24.68], [4.714, 3.795, 23.156], [8.529, 7.288, 24.687], [7.376, 2.036, 24.257], [3.856, 0.293, 19.296], [10.158, 7.271, 21.025], [1.988, 4.087, 20.607], [2.128, 2.043, 24.258], [3.829, 7.571, 19.226], [0.832, 3.793, 24.632], [8.85, 9.036, 22.869], [0.855, 8.845, 20.523], [2.775, 9.268, 20.051], [9.968, 7.288, 23.162], [9.964, 3.788, 23.157], [0.879, 9.031, 22.679], [7.379, 5.537, 24.259], [0.04, 0.218, 20.989], [6.299, 2.038, 20.595], [3.28, 7.295, 24.689], [0.756, 2.108, 20.562], [7.54, 6.517, 19.602], [2.825, 7.326, 17.302], [7.934, 1.304, 19.863], [6.127, 9.034, 22.675], [6.087, 7.288, 24.632], [2.165, 0.718, 15.628], [3.064, 3.825, 17.541], [6.082, 3.791, 24.63], [2.128, 5.543, 24.262], [0.247, 9.276, 18.624], [0.875, 2.036, 22.674], [4.92, 3.753, 21.046], [8.764, 3.334, 18.865], [6.126, 5.538, 22.674], [4.521, 5.475, 19.057], [0.877, 5.537, 22.676], [9.937, 3.714, 20.951], [7.646, 6.552, 15.425], [3.274, 0.294, 24.681], [8.848, 2.035, 22.866], [4.964, 0.514, 20.962], [0.837, 7.287, 24.637], [0.833, 0.292, 24.632], [2.557, 1.784, 19.81], [6.109, 5.593, 20.522], [0.033, 4.579, 18.612], [9.964, 0.287, 23.157], [9.036, 0.098, 18.496], [4.813, 9.242, 18.482], [5.789, 7.101, 17.397], [4.361, 5.735, 16.706], [4.697, 2.324, 16.738], [1.897, 6.929, 19.815], [5.022, 2.144, 18.872], [7.249, 3.837, 20.119], [10.023, 4.749, 15.273], [6.042, 10.26, 12.541], [6.128, 0.879, 16.227], [8.266, 1.862, 17.368], [8.002, 4.69, 17.544], [3.249, 7.82, 14.223], [1.712, 3.032, 13.178], [9.251, 3.826, 12.65], [4.196, 6.064, 14.588], [8.024, 2.545, 14.872], [9.716, 9.703, 14.206], [10.274, 2.718, 13.975], [7.682, 4.494, 15.479], [5.96, 9.205, 16.718], [4.081, 10.311, 12.619], [4.147, 3.246, 12.362], [8.351, 10.465, 15.467], [3.651, 4.038, 14.146], [9.885, 6.986, 17.311], [2.884, 9.848, 14.316], [6.697, 7.476, 13.835], [0.995, 3.851, 16.894]]}, "structure_after_r2SCAN": {"cell_angstrom": [10.5, 10.5, 30.0], "elements": "Si O O Si O O Si O O O O O O O O O O O Si Si O Si O O O O Si Si O O Si O O Si Si O Si O Si Si O O O O Si Si O O O O O O O Si Si O O O Si Si Si O O Si O O O Si O O O Si O Hf Hf O Hf O O O Hf O O Hf O O O O O O Hf Hf Hf O O O O Hf O Hf Hf O O Hf Hf O O Hf O Hf Hf O Hf O Hf O Hf O O O O O Hf O O Hf O O O Hf O O O O O O O O O O O Hf O Hf In O O In In O O O O O O O O In O O O O In In In In In O O In O O In In", "tags": "110110010111001001101111011001000100010100000111100100100011011010001010111222122112212221121211222211121221122221121111221122121121211221221112111111111111111111111111111111", "positions_angstrom": [[0.89, 6.147, 14.018], [3.529, 6.782, 9.794], [6.627, 9.704, 5.454], [9.875, 0.967, 11.21], [0.913, 10.114, 15.479], [6.718, 4.893, 7.648], [4.509, 2.993, 8.361], [5.907, 2.872, 9.144], [7.6, 8.615, 7.746], [10.383, 0.827, 12.776], [6.2, 6.196, 12.246], [7.196, 9.494, 10.272], [5.556, 5.339, 5.311], [1.045, 4.351, 5.972], [3.906, 9.53, 9.832], [8.348, 3.036, 8.311], [1.243, 9.675, 5.585], [7.35, 4.598, 10.315], [9.879, 5.378, 11.621], [0.204, 8.68, 6.362], [3.493, 8.388, 12.022], [7.361, 10.226, 11.719], [2.934, 1.389, 11.109], [1.491, 8.286, 10.225], [4.457, 6.346, 7.431], [8.275, 1.013, 11.39], [3.088, 8.179, 10.466], [7.862, 9.688, 6.531], [9.864, 2.401, 6.274], [-0.257, 4.927, 10.084], [4.021, 10.445, 8.471], [7.293, 3.114, 5.863], [2.915, 6.08, 5.338], [0.58, 3.544, 9.838], [3.371, 5.82, 8.493], [4.822, 3.277, 6.782], [7.117, 3.914, 8.892], [10.402, 10.284, 10.27], [1.555, 5.878, 6.227], [7.206, 6.053, 11.001], [3.652, 4.265, 8.911], [3.831, 10.454, 5.35], [1.917, 5.953, 7.809], [3.85, 1.557, 8.56], [6.113, 4.17, 6.309], [2.712, 2.841, 11.775], [6.869, 7.026, 9.748], [3.785, 2.773, 14.716], [8.104, 9.252, 12.883], [1.891, 1.73, 6.203], [5.171, 9.845, 7.489], [1.872, 3.79, 10.749], [8.015, 0.734, 7.02], [0.844, 2.901, 6.708], [7.919, 1.834, 15.689], [9.223, 9.119, 5.853], [2.683, 10.059, 7.635], [0.941, 3.118, 8.321], [0.15, 8.867, 9.553], [7.745, 8.31, 9.328], [2.395, 0.167, 6.148], [8.662, 6.442, 11.621], [1.096, 7.722, 14.466], [8.362, 2.306, 6.841], [0.635, 6.086, 12.414], [4.749, 7.971, 5.432], [0.517, 7.113, 5.97], [4.431, 6.442, 5.816], [9.296, 8.015, 9.718], [0.293, 8.938, 7.969], [10.283, 2.334, 10.532], [5.069, 9.499, 5.89], [5.027, 7.655, 20.424], [3.71, 4.113, 19.044], [1.076, 8.581, 16.738], [3.733, 9.534, 22.371], [4.851, 7.786, 22.66], [6.216, 0.783, 24.132], [7.93, 9.402, 17.372], [3.732, 6.039, 22.372], [4.848, 0.785, 22.657], [5.816, 4.537, 15.39], [5.315, 9.136, 14.572], [7.514, 9.528, 23.761], [3.733, 2.537, 22.37], [0.746, 2.597, 15.59], [8.984, 6.032, 22.372], [6.26, 2.529, 22.174], [8.658, 0.779, 24.183], [2.215, 5.33, 14.517], [8.045, 7.343, 17.25], [2.266, 9.533, 23.765], [0.797, 6.022, 19.895], [3.409, 4.286, 24.184], [10.259, 2.376, 18.462], [3.376, 1.102, 16.737], [8.658, 4.277, 24.182], [4.848, 4.287, 22.658], [8.663, 7.78, 24.189], [7.511, 2.528, 23.758], [3.905, 0.803, 18.757], [10.38, 7.759, 20.534], [2.181, 4.594, 20.162], [2.263, 2.535, 23.76], [4.102, 8.068, 18.696], [0.967, 4.285, 24.134], [8.985, 9.528, 22.371], [1.024, 9.368, 20.065], [2.921, 9.723, 19.514], [10.102, 7.78, 22.663], [10.098, 4.28, 22.658], [1.014, 9.524, 22.181], [7.513, 6.029, 23.761], [0.237, 0.725, 20.526], [6.452, 2.376, 20.11], [3.415, 7.787, 24.191], [0.868, 2.63, 20.074], [7.809, 6.803, 19.164], [3.052, 7.902, 16.608], [7.877, 1.244, 19.615], [6.262, 9.526, 22.177], [6.221, 7.78, 24.134], [2.346, 1.394, 15.031], [3.282, 4.483, 17.048], [6.217, 4.283, 24.132], [2.263, 6.035, 23.764], [0.331, 9.793, 18.226], [1.01, 2.529, 22.176], [5.05, 4.241, 20.558], [8.957, 3.999, 18.388], [6.261, 6.03, 22.176], [4.712, 5.912, 18.613], [1.011, 6.029, 22.178], [10.092, 4.276, 20.441], [7.711, 7.049, 15.079], [3.409, 0.786, 24.182], [8.982, 2.528, 22.368], [4.931, 1.043, 20.483], [0.972, 7.78, 24.139], [0.967, 0.785, 24.133], [2.585, 2.317, 19.149], [6.278, 5.999, 20.058], [0.291, 5.083, 18.103], [10.099, 0.779, 22.659], [9.097, 0.552, 18.093], [5.01, 9.794, 18.081], [5.866, 7.6, 17.173], [4.672, 6.105, 16.367], [5.023, 2.752, 16.287], [2.021, 7.445, 19.052], [5.152, 2.61, 18.388], [7.389, 4.175, 19.631], [10.256, 5.289, 14.862], [5.96, 10.651, 12.286], [6.382, 1.264, 15.728], [8.13, 2.49, 17.163], [8.22, 5.219, 17.008], [3.281, 8.363, 14.325], [1.81, 2.625, 13.161], [9.324, 4.168, 12.514], [4.509, 6.64, 14.327], [8.264, 2.957, 14.568], [9.803, 9.816, 14.122], [10.293, 2.868, 13.697], [8.019, 5.001, 14.934], [6.118, 9.701, 16.35], [4.004, 10.521, 12.081], [4.093, 3.648, 12.018], [8.895, 11.075, 15.507], [4.204, 4.64, 13.725], [10.016, 7.505, 16.851], [2.953, 10.383, 13.863], [6.449, 7.742, 13.6], [1.276, 4.471, 16.322]]}, "run_times": ["melt and quench of 2 cells with the learned potential PET-MAD, 64 runs (174 atoms): 3,226 to 5,689 s each on 4 vCPUs (AMD EPYC, Intel Xeon).", "r²SCAN relaxation, 127 runs (174 atoms): 132 to 1,174 s each on 16 vCPUs (AMD EPYC, Intel Xeon).", "HSE06 single point, 4 runs (174 atoms): 539 to 1,012 s each on 16 vCPUs (AMD EPYC, Intel Xeon)."]}